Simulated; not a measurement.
{"formula": "Cd2TeSe", "space_group": "P3m1", "property": "infrared spectrum", "method": {"name": "r²SCAN+rVV10, from the harmonic vibrations at Γ and the Born charges, with the response to a field in r²SCAN", "program": "dft", "known_error": "In our tests of r²SCAN on 200 measured infrared and Raman lines of 41 crystals, half of the frequencies were within 1.6% and nine in ten within 7%, soft ones worst, but no intensity was compared with a measurement."}, "notes": ["By symmetry, the optical modes are 3A1 + 3E, seen in both Raman and infrared spectra.", "Only a few kinds of bond are examined in naming a mode's motion, so it may also stretch others.", "The lines are at their harmonic, transverse frequencies. Stability away from Γ wasn't calculated. Intensities are areas, averaged over directions and for a mole of the formula as it's written. A relative one has the largest as 100. Brackets give the direction of the field that is absorbed. Only the main shares of the kinetic energy are given.", "The values leave out spin–orbit coupling.", "The remaining notes are on the crystal's structure and ground state.", "Without spin–orbit coupling, a narrow gap in r²SCAN+rVV10 of a compound of Sb, Te, Hg or Tl can be too wide as well as too narrow.", "With spin–orbit coupling a gap in r²SCAN+rVV10 is usually too narrow, so it needn't be nearer the real one than the gap without."], "caution": "Some of these results are doubtful; see the notes after them.", "structure": {"cell": {"a": 4.459, "c": 7.303}, "sites": [["Cd", "1a", 0, 0, 0], ["Cd", "1b", "1/3", "2/3", 0.4678], ["Te", "1a", 0, 0, 0.613], ["Se", "1b", "1/3", "2/3", 0.1059]], "relaxed_in": "r²SCAN+rVV10", "starting_structure": "a calculated one from the Materials Project"}, "values": {"infrared_active_lines": 6, "strongest_line_cm-1": 157, "its_intensity_km_per_mol": 182, "total_intensity_km_per_mol": 555, "highest_polar_longitudinal_frequency_cm-1": 196, "lines": [{"frequency_cm-1": 28, "symmetry": "E (⊥ c)", "relative_intensity": 0, "raman_active": true, "kinetic_energy": "Cd 60%, Te 21%, Se 19%"}, {"frequency_cm-1": 115, "symmetry": "A1 (∥ c)", "relative_intensity": 3, "raman_active": true, "kinetic_energy": "Cd 79%, Se 15%"}, {"frequency_cm-1": 143, "symmetry": "A1 (∥ c)", "relative_intensity": 63, "raman_active": true, "kinetic_energy": "Te 61%, Cd 39%", "motion": "stretches Cd–Te"}, {"frequency_cm-1": 150, "symmetry": "E (⊥ c)", "relative_intensity": 95, "raman_active": true, "kinetic_energy": "Cd 51%, Te 48%", "motion": "stretches Cd–Te"}, {"frequency_cm-1": 157, "symmetry": "E (⊥ c)", "relative_intensity": 100, "raman_active": true, "kinetic_energy": "Se 62%, Cd 37%", "motion": "stretches Cd–Se"}, {"frequency_cm-1": 177, "symmetry": "A1 (∥ c)", "relative_intensity": 42, "raman_active": true, "kinetic_energy": "Se 67%, Cd 29%", "motion": "stretches Cd–Se"}]}, "measured": ["Measured on CdSe0.5Te0.5 (alloy, wurtzite, P63mc): zone-centre LO phonon 194 cm⁻¹ (single crystal, 300 K, CdSe-like mode, average of A1 and E1, far-infrared reflectivity)."], "ground_state": {"method": "r²SCAN+rVV10", "program": "dft", "energy_above_hull_meV_per_atom": 21, "magnetic_order": "none"}, "notes_on_the_results": {"notes": ["The second strongest line, at 150 cm⁻¹, is 95% as strong as the strongest, so a small error could make them change places.", "The Born charges, as means over directions and each element's atoms, are 2.20 for Cd, −2.05 for Te and −2.35 for Se.", "The remaining notes are on the crystal's structure and ground state.", "Another structure of this formula, one from the Materials Project in space group P-4m2, lies 6 meV per atom below the crystal."]}, "run_times": {"this_property": ["r²SCAN+rVV10 finite-difference Γ-point phonons with their ground state (4 atoms, 375 k-points): 35 s on 16 vCPUs (AMD EPYC).", "r²SCAN DFPT permittivity and Born charges with their ground state (4 atoms, 375 k-points, further k-points of its own for the field's response): 22 s on 16 vCPUs (AMD EPYC).", "Together these used 15 vCPU-minutes."]}}